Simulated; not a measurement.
{"formula": "Cu2Al2SeS3", "space_group": "C2", "property": "point defect", "of": {"defect": "N on S's site", "site": ["S", "2b", 0, 0.7578, 0.5]}, "method": {"name": "r²SCAN supercell at one k-point, searched from several starting structures in PBEsol, corrected for its size, and set against HSE06's band edges", "program": "VASP 6.6.1, with our DFT code for the band edges and the permittivity, and pydefect 0.10.1 for the correction", "known_error": "Twenty-four acceptors' levels were 0.26 eV from measured ones on average, and mostly too deep; formation energies were 0.5 eV off for Schottky and Frenkel pairs, nearly all in halides, and a like calculation of neutral oxygen vacancies was 0.8 eV off."}, "notes": ["Only the nearest neighbours are listed, so longer bonds may be left out.", "The remaining notes are on the crystal's structure and ground state.", "r²SCAN puts Cu's and Ag's filled d levels too high, so such a compound's gap is typically 0.6 to 1.1 eV too narrow, and can close."], "caution": "Some of these results are doubtful; see the notes after them.", "values": {"stable_charges": null, "transition_levels": null, "formation_energy_with_fermi_level_at_valence_band_top_eV": null, "formation_energy_with_fermi_level_in_mid_gap_eV": null}, "structure": {"cell": {"a": 11.871, "b": 5.365, "c": 5.369, "beta": 116.57}, "sites": [["Cu", "4c", 0.1321, 0, 0.8676], ["Al", "4c", 0.1274, 0.5205, 0.3839], ["Se", "2a", 0, 0.2625, 0], ["S", "2b", 0, 0.7578, 0.5], ["S", "4c", 0.2501, 0.2652, 0.7413]], "relaxed_in": "r²SCAN", "starting_structure": "a calculated one from the Open Quantum Materials Database"}, "ground_state": {"method": "r²SCAN", "program": "our DFT code", "energy_above_hull_meV_per_atom": 5, "magnetic_order": "none"}, "notes_on_the_results": {"notes": ["Charges from +1 to −1 were calculated, in a supercell of 48 atoms whose images lie 10.0 Å apart. There, at one mean-value k-point, away from Γ, VASP relaxed seven defect structures with PBEsol, and then, with r²SCAN, the best at each charge that the defect held. A relaxation stops, often at its first step in the second functional, once it is predicted to gain under 4 meV more in the first or 8 meV in the second, and that gain is counted. One that runs out of steps may have up to 50 meV left. The size correction (after Kumagai and Oba) uses a static permittivity of 8.1 to 8.4 by axis. Of two sites it is on the one that is lowest at a charge of −1, by 0.08 eV in PBEsol. Its other charges were started only there, and on another site its levels may differ.", "The band edges are HSE06's, by our DFT code, 2.8 eV apart. Aligned by the mean electrostatic potential, HSE06's valence-band top lies 0.79 eV below r²SCAN's, and its conduction-band bottom 0.03 eV above r²SCAN's, whose gap is 2.03 eV with the supercell's settings. Unless it is said below, a deep level stays put while those edges move, so its depth changes by that edge's shift.", "The defect's levels aren't settled, since at a charge of +1 the whole cell rearranged. Started from the same rearrangement, the perfect supercell gains nothing that matters in PBEsol, so the rearrangement is the defect's own, and reaches too far for this cell.", "The study goes on without counting those runs of the defect, so none of the numbers below is settled. That leaves no calculated state at a charge of +1, though one there may be stable. It may lie far lower, so any formation energy below may be far too high, and any charge beyond those that were calculated is a guess. As the Fermi level rises through the gap, the defect's charge goes from 0 to −1. (0/−1) lies 0.67 eV above the valence-band top and 2.18 eV below the conduction-band bottom: its hole traps itself on a pair of Cu that were 3.08 Å apart. That comes from the closed shell's own orbital, counted from the band edge, which avoids the self-interaction that spreads such a carrier. This level moves with that edge, so HSE06's shift is no part of its depth.", "At a charge of −1, it has 2 Al at 1.82 Å and 2 Cu at 2.00 Å, where S had 2 Al at 2.27 Å and 2 Cu at 2.30 Å. At a charge of 0 the defect has the trapped hole. It is shared by two Cu, which close from 3.08 to 2.86 Å and hold 38% of its orbital each.", "Formation energy, not settled: 1.30 eV with the Fermi level in mid-gap (2.05 eV at the valence-band top and −0.12 eV at the conduction-band bottom), under the conditions of growth that favour the defect most, with chemical potentials, counted from the elements at 0 K, of −1.03 eV for N and −0.78 eV for S, in equilibrium with N₂ gas at 1000 K and 1 bar, solid CuAlS₂ from the Materials Project, solid AlN from the Materials Project and solid Cu₃Se₂ from the Materials Project. Where the energy is below zero, the defect would form until it had moved the Fermi level. These energies put the crystal 5 meV per atom above its competing phases of other formulas, which is within the functional's error, so it is taken as level with them, which narrows the chemical potentials' range or fixes them.", "At a charge of 0 the defect can capture an electron from the conduction-band bottom, which frees 2.18 eV. Its luminescence isn't settled, since its levels aren't, so these numbers are only for information. The atoms then move, by 2.3 amu^½ Å in mass-weighted distance, and give 0.17 eV to phonons, so the emission peaks at 2.01 eV. Of that relaxation, 0.08 eV is the correction for the cell's size, mostly for the ions' polarisation beyond it. The motion and its forces are only those within the cell. By the forces that set off that motion, the phonons' mean energy is 48 meV, and so the Huang–Rhys factor is 3.6. That makes the band 0.21 eV wide at half its height in the cold, and 0.25 eV at 300 K. The two states' parabolas cross 5.9 eV up, which is the classical barrier to capture without light. Any error in HSE06's gap passes into these energies.", "At a charge of +1 at least one starting structure didn't settle, or rearranged the whole cell, and is left out.", "These further numbers aren't settled. A state at a charge of +1 isn't counted, since the whole cell rearranged. If it is counted, then by r²SCAN's own states, at +1, 0 and −1, without the trapped one, the uncounted state at a charge of +1 misses being stable by 1.67 eV."]}, "run_times": {"this_property": ["Our DFT code, r²SCAN single point (8 atoms, 60 k-points): 7 s on 4 vCPUs (AMD EPYC).", "Our DFT code, HSE06 single point with band energies (8 atoms, 60 k-points, bands at 2 k-points): 55 s on 16 vCPUs (AMD EPYC).", "Our DFT code, r²SCAN single point with band energies (8 atoms, 128 k-points, bands at 4 k-points): 12 s on 4 vCPUs (AMD EPYC).", "Our DFT code, r²SCAN DFPT Γ-point phonons, permittivity and Born charges with their ground state (8 atoms, 96 k-points, further k-points of its own for the field's response): 36 s on 16 vCPUs (AMD EPYC).", "pydefect, finite-size charge corrections, 12 runs: 2 to 3 s each on 4 vCPUs (AMD EPYC), summing to 25 s.", "Its runs, timed or not, include those on the perfect crystal, and any on an element, but not those behind its hull of competing phases."]}}